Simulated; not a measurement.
{"formula": "Ca11(CN2)2N6", "space_group": "P4_2/mnm", "property": "lattice thermal conductivity", "of": {"temperature_K": 300}, "method": {"name": "the phonons' Boltzmann equation with three-phonon, four-phonon and isotope scattering, and wave-like tunnelling between branches, on forces from r²SCAN", "program": "The DFT code, and phono3py 4.13, with our own scripts for the force constants, the four-phonon rates and the isotopes' scattering", "known_error": "In our test of r²SCAN near 300 K on 7 crystals with such strongly damped phonons, it was typically a factor of 1.4 from the measured value, and mostly too low. Our first tests had four-phonon rates from the quartic constants alone. With this record's method, on r²SCAN's or r²SCAN+rVV10's forces from the DFT code, 68 crystals' conductivities near 300 K lay a median of 12% above their measured values, and missed them by a factor of 1.3 on average. Most of those have no molecular ion."}, "notes": ["The crystal is taken as perfectly ordered, and any mixing of its elements on one kind of site, as in a solid solution, would usually lower the conductivity, and greatly if their masses differ widely.", "The conductivity is a mean over directions, for the perfect lattice as it is at 0 K, whether or not that survives to this temperature.", "The force constants were fitted to the forces in 32 randomly displaced supercells, with Born charges found by perturbation theory with r²SCAN.", "The strongest bonds set the cubic forces' share, which says little of a loosely held atom.", "The carriers' medians are weighted by the heat that each mode carries, and that of the free path needn't be the product of the other two. These medians follow whichever modes still carry the heat, so more scattering can raise them.", "The carriers' speed along a direction is only its part that way, and the figures that name no direction are of the mean.", "Branches are counted from the lowest at each wavevector.", "The phonons' mesh has 99 wavevectors, and a listed mode's share of the heat is that of all its equivalent wavevectors together. The modes nearest Γ also stand for the longer waves that the mesh misses, so their shares, and those of the lowest frequencies, depend on the mesh. The four-phonon rates are sampled at random, so the lifetime and share of a mode that is scattered mostly that way can be far off.", "Tunnelling between branches is in the conductivity, and is left out of the shares of the heat and of the medians.", "An element's sites are numbered in the order in which the structure lists them.", "Wavevectors q are in the reciprocal axes of the conventional cell.", "The remaining notes are on the crystal's structure and ground state.", "The gap in r²SCAN is typically 20 to 30% too narrow, by our tests."], "caution": "Some of these results are doubtful; see the notes after them.", "values": {"conductivity_W_per_m_K": 2.0, "conductivity_by_axis_W_per_m_K": {"a": 1.4, "b": 1.4, "c": 3.2}, "isotopically_pure_conductivity_W_per_m_K": 2.0, "conductivity_in_100_nm_grains_W_per_m_K": 1.8, "conductivity_by_axis_within_one_100_nm_grain_W_per_m_K": {"a": 1.2, "b": 1.2, "c": 2.9}, "frequency_below_which_heat_is_carried_in_100_nm_grains_cm-1": {"50%": 157, "90%": 285}, "percent_of_heat_by_the_lowest_three_branches_in_100_nm_grains": 29, "lattice_thermal_diffusivity_mm2_per_s": 0.96, "isochoric_heat_capacity_MJ_per_m3_K": 2.03, "heat_carriers": {"median_free_path_nm": 3.6, "median_speed_km_per_s": 2.7, "median_lifetime_ps": 1.4, "percent_of_heat_capacity_that_carries_half_the_heat": 1.9}, "heat_carriers_along_the_best_direction": {"median_speed_km_per_s": 2.2, "median_lifetime_ps": 1.3, "percent_of_heat_capacity_that_carries_half_the_heat": 3.7}, "heat_carriers_along_the_worst_direction": {"median_speed_km_per_s": 2.8, "median_lifetime_ps": 3.4, "percent_of_heat_capacity_that_carries_half_the_heat": 0.15}, "frequency_below_which_heat_is_carried_cm-1": {"50%": 108, "90%": 262}, "percent_of_heat_by_frequency_cm-1": {"0 to 50": 34, "50 to 100": 16, "100 to 150": 5, "150 to 200": 19, "200 to 250": 15, "250 to 300": 3, "300 to 350": 1, "350 to 400": 4, "over 400": 3}, "percent_of_heat_by_branch": {"1": 19, "2": 16, "3": 1, "4": 4, "5": 2, "6": 2, "7 to 138": 56}, "modes_that_carry_the_most_heat": [{"branch": 1, "at": "q = (1/3, 0, 0)", "equivalent_wavevectors": 4, "frequency_cm-1": 22, "speed_km_per_s": 2.8, "lifetime_ps": 26, "percent_of_heat": 6.2}, {"branch": 2, "at": "q = (1/3, 0, 1/11)", "equivalent_wavevectors": 8, "frequency_cm-1": 44, "speed_km_per_s": 3.7, "lifetime_ps": 6.7, "percent_of_heat": 5.0}, {"branch": 1, "at": "q = (0, 0, 1/11)", "equivalent_wavevectors": 2, "frequency_cm-1": 28, "speed_km_per_s": 3.8, "lifetime_ps": 18, "percent_of_heat": 4.3}, {"branch": 2, "at": "q = (0, 0, 1/11)", "equivalent_wavevectors": 2, "frequency_cm-1": 28, "speed_km_per_s": 3.8, "lifetime_ps": 18, "percent_of_heat": 4.3}, {"branch": 4, "at": "q = (1/3, 0, 0)", "equivalent_wavevectors": 4, "frequency_cm-1": 49, "speed_km_per_s": 5.9, "lifetime_ps": 3.4, "percent_of_heat": 3.7}, {"branch": 7, "at": "q = (1/3, 0, 1/11)", "equivalent_wavevectors": 8, "frequency_cm-1": 75, "speed_km_per_s": 5.6, "lifetime_ps": 1.4, "percent_of_heat": 2.5}, {"branch": 1, "at": "q = (1/3, 0, 1/11)", "equivalent_wavevectors": 8, "frequency_cm-1": 42, "speed_km_per_s": 3.6, "lifetime_ps": 3.4, "percent_of_heat": 2.5}, {"branch": 1, "at": "q = (1/3, 1/3, 1/11)", "equivalent_wavevectors": 8, "frequency_cm-1": 43, "speed_km_per_s": 3.2, "lifetime_ps": 4.5, "percent_of_heat": 2.2}], "heat_capacity_weighted_anharmonic_linewidth_percent_of_frequency": 5.6, "that_linewidth_without_four_phonon_scattering_percent": 2.0, "cubic_forces_at_classical_thermal_displacements_percent_of_harmonic": 17, "four_phonon_percent_of_heat_carrying_phonons_scattering": 32, "tunnelling_percent_of_conductivity": 32}, "structure": {"cell": {"a": 14.449, "c": 3.594}, "sites": [["Ca", "2a", 0, 0, 0], ["Ca", "4f", 0.1671, 0.1671, 0], ["Ca", "8i", 0.1188, 0.6072, 0], ["Ca", "8i", 0.2953, 0.4801, 0], ["C", "4g", 0.1838, 0.8162, 0], ["N", "4g", 0.1234, 0.8766, 0], ["N", "4g", 0.2438, 0.7562, 0], ["N", "4g", 0.4103, 0.5897, 0], ["N", "8i", 0.0283, 0.3109, 0]], "relaxed_in": "r²SCAN", "starting_structure": "a calculated one from the Materials Project"}, "ground_state": {"method": "r²SCAN", "program": "dft", "energy_above_hull_meV_per_atom": 3, "magnetic_order": "none"}, "notes_on_the_results": {"notes": ["The isotopes' scattering is by Tamura's formula, with each atom's density of modes from our own sum over 7,246 wavevectors, in place of phono3py's widths.", "The four-phonon rates are our own sum of the golden rule. Beside the quartic constants, their amplitude has the cubic ones in second order, which cancel much of the quartic term where stiff bonds swing. Here four-phonon scattering still gives much of the mean linewidth. Small errors in the fitted constants can spoil that cancellation, so the linewidth may be too high, and the conductivity too low.", "Resonances, which the three-phonon rates already count, are subtracted from the four-phonon ones, and a rate that then falls below zero is set to zero.", "The conductivity may not be converged, since the mesh of phonons has only 99 wavevectors.", "The conductivity would be 69% higher without four-phonon scattering, and 1% lower in the relaxation-time approximation. The rise without four-phonon scattering is more than those collisions' share suggests, partly since it rests on modes with little other scattering, which are sampled coarsely.", "Our own correction for the longest sound waves, which phono3py's mesh samples poorly, gives 10% of the conductivity.", "The grains' walls are taken to scatter every phonon. The conductivity in grains includes 0.63 W/(m K) of tunnelling, which was calculated again with the walls' scattering added to the modes' widths. The values by axis within one grain include tunnelling.", "Tunnelling isn't calculated again for the mean values without four-phonon scattering and with one isotope of each element, but is held at 0.63 W/(m K).", "By the fitted force constants, the lowest optical mode at Γ is 47 cm⁻¹, moving the atoms mostly along c, with 64% of its kinetic energy on Ca (28% on Ca4 and 16% on Ca2) and 36% on N (12% on N1 and 12% on N2); and the lowest mode of the waves that double the cell, at X, is 32 cm⁻¹, moving the atoms mostly along c, with 70% of its kinetic energy on Ca (27% on Ca4 and 19% on Ca3) and 28% on N. Under 40 cm⁻¹ the fit can be off by tens of cm⁻¹, and can hide a weak instability. A mode can be low because its atoms are heavy, so these shares needn't show which atom is held most loosely.", "At 300 K its phonons are strongly damped. Heat then also shifts their frequencies, which is left out, and can change the value by a third or more.", "A separate calculation of its harmonic spectrum, by frozen waves, found no imaginary mode at its own wavevectors."]}, "run_times": {"this_property": ["Drawing of randomly displaced supercells: 3 s on 4 vCPUs (AMD EPYC).", "r²SCAN single point, 14 runs: from 55 s (230 atoms, 1 k-point) to 4.2 min (230 atoms, 2 k-points) on 4 vCPUs, summing to 27 min.", "r²SCAN single point, 18 runs: from 22 s (230 atoms, 1 k-point) to 3.0 min (230 atoms, 2×2×2 k-mesh) on 16 vCPUs, summing to 26 min.", "r²SCAN single point, 4 runs: from 3 s (138 atoms, 5 k-points) to 5 s (184 atoms, 2×2×2 k-mesh) on one H100 GPU, summing to 16 s.", "r²SCAN DFPT permittivity and Born charges with their ground state (46 atoms, 40 k-points, further k-points of its own for the field's response): 6 s on one H100 GPU.", "phono3py and our own script, phonon Boltzmann transport with three-phonon scattering and randomly sampled four-phonon processes, after a fit of force constants to given forces (46 atoms, 99 three-phonon q-points): 34 min on 16 vCPUs (AMD EPYC).", "Together these used 18 vCPU-hours and 22 s of an H100."]}}